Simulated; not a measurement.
{"formula": "MgIrAuZn", "space_group": "Pmmm", "property": "relaxed structure and formation energy", "method": {"name": "r²SCAN", "program": "dft", "known_error": "On alloys and other crystals with few anions or none in our tests, it missed measured formation enthalpies by 0.05 eV per atom and volumes by 1.5% on average. Its competing phases and elements may have used any of our builds. Put on one zero, their energies agreed within 0.13 meV per atom in nine of ten, but about one magnetic run in fifty ended in another state."}, "notes": ["A learned potential took the relaxation's first steps, and DFT finished it. No distortion of lower symmetry was looked for, except any that an order of spins or orbitals brings, so the crystal may be unstable against one.", "The values with spin–orbit coupling rest on a further run, with no atom moved. All the others leave it out.", "The hull is built from a list of measured and predicted phases of these elements, in the same method. Most of those were relaxed by a learned potential and then loosely by DFT, which in a few left the potential's cell as it was.", "In our tests the cohesive energies of 22 transition metals missed by 0.4 eV per atom on average, and a compound carries its elements' errors in proportion.", "The states at the Fermi level are averaged over about 0.1 eV.", "The formation energy is relative to hcp Mg, fcc Ir, fcc Au and hcp Zn.", "Our list of phases has no other structure of this formula, so none was compared."], "values": {"formation_energy_eV_per_atom": -0.376, "energy_above_hull_meV_per_atom": 49, "cohesive_energy_eV_per_atom": 3.81, "band_gap_eV": 0.0, "states_at_fermi_level_per_eV_per_atom": 0.24, "unenhanced_sommerfeld_coefficient_mJ_per_K2_per_mol_of_atoms": 0.58, "density_g_per_cm3": 13.26, "volume_Å3_per_atom": 14.99, "magnetic_order": "none", "formation_energy_with_spin_orbit_eV_per_atom": -0.379, "band_gap_with_spin_orbit_eV": 0.0, "states_at_fermi_level_with_spin_orbit_per_eV_per_atom": 0.25, "dimensions_of_bonding": 3, "is_polar": false, "nearest_neighbours_Å": {"Ir–Zn": 2.7, "Mg–Au": 2.7}, "neighbours": {"Mg": "4 Au at 2.70 Å, 4 Ir at 2.73 Å and 4 Zn at 2.90 Å [cuboctahedron]", "Ir": "4 Zn at 2.70 Å, 4 Mg at 2.73 Å and 4 Au at 2.90 Å [cuboctahedron]", "Au": "4 Mg at 2.70 Å, 4 Zn at 2.73 Å and 4 Ir at 2.90 Å [cuboctahedron]", "Zn": "4 Ir at 2.70 Å, 4 Au at 2.73 Å and 4 Mg at 2.90 Å [cuboctahedron]"}, "shortest_distances_of_other_pairs_Å": {"Mg–Mg": 3.56, "Ir–Ir": 3.56, "Au–Au": 3.56, "Zn–Zn": 3.56}, "lowest_mixture_of_other_formulas": [{"formula": "MgAu", "space_group": "Pm-3m", "share_of_atoms": 0.5, "formation_energy_eV_per_atom": -0.61, "structure_is_from": "the Materials Project"}, {"formula": "IrZn", "space_group": "C2/m", "share_of_atoms": 0.5, "formation_energy_eV_per_atom": -0.24, "structure_is_from": "OQMD"}], "energy_above_that_mixture_meV_per_atom": 49}, "structure": {"cell": {"a": 3.558, "b": 4.063, "c": 4.148}, "sites": [["Mg", "1a", 0, 0, 0], ["Ir", "1d", 0.5, 0, 0.5], ["Au", "1f", 0.5, 0.5, 0], ["Zn", "1g", 0, 0.5, 0.5]], "relaxed_in": "r²SCAN", "before_relaxation": {"source": "a calculated one from the Alexandria database", "space_group": "Pmmm", "cell": {"a": 3.596, "b": 4.105, "c": 4.201}, "sites": [["Mg", "1a", 0, 0, 0], ["Ir", "1d", 0.5, 0, 0.5], ["Au", "1f", 0.5, 0.5, 0], ["Zn", "1g", 0, 0.5, 0.5]]}}, "notes_on_the_results": {"notes": ["No lower state came from starting with parallel or opposed spins.", "Its electrons could fill whole bands, but these overlap the next by at least 1.87 eV."]}, "run_times": {"relaxation_and_ground_state": ["The learned potential PET-MAD, first guess at the structure, which DFT may not use (4 atoms): 12 s on 4 vCPUs (Intel Xeon).", "r²SCAN single point, 11 runs: from 5 s (4 atoms, 500 k-points, light settings) to 19 s (8 atoms, 252 k-points, spin-polarised, light settings) on 4 vCPUs (AMD EPYC), summing to 2.1 min.", "r²SCAN relaxation (4 atoms, 600 k-points, 5 steps): 19 s on 4 vCPUs (AMD EPYC).", "r²SCAN relaxation (4 atoms, 3,432 k-points, 5 steps): 14 s on 16 vCPUs (AMD EPYC).", "r²SCAN single point with band energies (4 atoms, 720 k-points, bands at 560 k-points): 17 s on 4 vCPUs (AMD EPYC).", "r²SCAN single point with density of states (4 atoms, 2,304 k-points): 19 s on 4 vCPUs (AMD EPYC).", "r²SCAN+SOC single point with density of states (4 atoms, 2,304 k-points): 25 s on 16 vCPUs (AMD EPYC).", "Together these used 23 vCPU-minutes."]}}